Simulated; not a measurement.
{"formula": "ZrTeSe4", "space_group": "P2/m", "property": "lattice thermal conductivity", "of": {"temperature_K": 600}, "method": {"name": "the phonons' Boltzmann equation with three-phonon, four-phonon and isotope scattering, and wave-like tunnelling between branches, on forces from r²SCAN+rVV10", "program": "The DFT code, phono3py 4.13 and FourPhonon 1.3, with our own scripts for the force constants", "known_error": "In our tests near 300 K, some in PBEsol, crystals that were too anharmonic for this method or had imaginary modes came out at 0.3 to 4 times the measured value."}, "notes": ["The crystal is taken as perfectly ordered, and any mixing of its elements on one kind of site, as in a solid solution, would usually lower the conductivity, and greatly if their masses differ widely.", "An element's sites are numbered in the order in which the structure lists them.", "Wavevectors q are in the reciprocal axes of the conventional cell.", "The values leave out spin–orbit coupling.", "The remaining notes are on the crystal's structure and ground state.", "Without spin–orbit coupling, a narrow gap in r²SCAN+rVV10 of a compound of Sb, Te, Hg or Tl can be too wide as well as too narrow.", "With spin–orbit coupling a gap in r²SCAN+rVV10 is usually too narrow, so it needn't be nearer the real one than the gap without."], "caution": "Some of these results are doubtful; see the notes after them.", "structure": {"cell": {"a": 6.147, "b": 3.86, "c": 6.817, "beta": 90.52}, "sites": [["Zr", "1a", 0, 0, 0], ["Te", "1f", 0, 0.5, 0.5], ["Se", "2m", 0.259, 0, 0.3225], ["Se", "2n", 0.253, 0.5, 0.8403]], "relaxed_in": "r²SCAN+rVV10", "starting_structure": "a calculated one from the Alexandria database"}, "values": {"conductivity_W_per_m_K": null}, "ground_state": {"method": "r²SCAN+rVV10", "program": "dft", "energy_above_hull_meV_per_atom": 65, "magnetic_order": "none"}, "notes_on_the_results": {"notes": ["The conductivity isn't settled, since at 600 K the calculated widths of its phonons are on average 9.8% of their frequencies, and we trust this perturbation theory only up to 8%. The fitted force constants give no imaginary phonon.", "The solution itself came to 1.70 W/(m K), as a mean over directions. That and the figures below may be far off, and count as no values. In our tests, crystals that were too anharmonic mostly came out at 0.4 to 0.9 times their measured conductivities, but CuI at 4 times. The force constants were fitted to the forces in 244 randomly displaced supercells, with Born charges found by perturbation theory with r²SCAN.", "By direction, the solution came to 0.58 W/(m K) along a, 2.31 along b and 2.21 along c. Across weak bonds the value is the least sure: in three layered crystals, other random supercells moved it by 11 to 24%, and the ratio of the best direction to the worst by up to 37%.", "The heat capacity is 1.52 MJ/(m³ K). In displacements as large as classical thermal motion's, the cubic forces are 25% of the harmonic ones. The strongest bonds set that figure, which says little of a loosely held atom. Over all the modes, most of which carry little heat, the phonons' widths are on average 9.8% of their frequencies. Four-phonon collisions make 18% of the scattering of those that carry the heat.", "Half of the heat is carried by phonons below 29 cm⁻¹, and nine tenths below 90, in a spectrum that reaches 245. Half is carried by free paths of over 23 nm, in modes that hold 0.84% of the heat capacity. Half is carried by phonons that are faster than 2.3 km/s, and half by those that live longer than 11 ps. These medians follow whichever modes still carry the heat, so more scattering can raise them. Those figures are of the mean over directions. In the worst one, half of the heat is carried by modes that hold 0.14% of the heat capacity, and the carriers' velocities have a median component that way of 1.4 km/s, and their lifetimes a median of 25 ps. In the best, those are 0.79%, 2.1 km/s and 5.8 ps.", "By frequency, in steps of 20 cm⁻¹ from zero, the shares of the heat are 23, 40, 11, 12, 4, 2, 2 and 1%, with 5% above 160. By branch, counted from the lowest at each wavevector, the first 6 carry 21, 23, 27, 10, 9 and 1%, and the other 12 together 9%.", "These are the 8 modes with the largest shares of the heat on this mesh of 2,057 wavevectors, each with its number of equivalent wavevectors, its frequency, speed and lifetime, and their joint share: branch 3 at q = (0, 0, 1/11), ×2, 19 cm⁻¹, 4.3 km/s, 61 ps, 3.1%; branch 3 at q = (1/11, 1/17, 0), ×4, 23 cm⁻¹, 3.9 km/s, 32 ps, 2.8%; branch 3 at q = (0, 1/17, 0), ×2, 22 cm⁻¹, 4.2 km/s, 44 ps, 2.6%; branch 3 at q = (1/11, 0, −1/11), ×2, 20 cm⁻¹, 3.8 km/s, 59 ps, 2.3%; branch 2 at q = (0, 0, 1/11), ×2, 12 cm⁻¹, 2.6 km/s, 100 ps, 2.0%; branch 3 at q = (0, 1/17, 1/11), ×4, 29 cm⁻¹, 4.1 km/s, 20 ps, 1.8%; branch 2 at q = (0, 1/17, 0), ×2, 13 cm⁻¹, 2.5 km/s, 82 ps, 1.8%; branch 2 at q = (1/11, 1/17, 0), ×4, 15 cm⁻¹, 2.4 km/s, 52 ps, 1.6%. The modes nearest Γ also stand for the longer waves that the mesh misses, so their shares, and those of the lowest frequencies, depend on the mesh. The four-phonon rates are sampled at random, so the lifetime and share of a mode that is scattered mostly that way can be far off.", "It would be 21% higher without four-phonon scattering, the same with one isotope of each element, and 1% lower by relaxation times, which treat every collision as resisting the flow. Tunnelling between modes gives 14% of it, or 0.23 W/(m K), which is left out of the shares of the heat above. Our own correction for the longest sound waves, which phono3py's mesh samples poorly, gives 10% of the conductivity. In grains of 100 nm, whose walls scatter every phonon, it is 1.27 W/(m K), or 75% as much. That includes 0.23 W/(m K) of tunnelling, which was calculated again with the walls' scattering added to the modes' widths. Of the heat in those grains, tunnelling aside, half is carried below 39 cm⁻¹ and nine tenths below 118, and the lowest three branches carry 61%. With tunnelling, the conductivity within such a grain is 0.41 W/(m K) along a, 1.81 along b and 1.59 along c. Tunnelling isn't calculated again for the mean values without four-phonon scattering and with one isotope of each element, but is held at 0.23 W/(m K).", "By the fitted force constants, the lowest optical mode at Γ is 46 cm⁻¹, with 38% of its kinetic energy on Zr, 37% on Te and 25% on Se (13% on Se1 and 12% on Se2); and the lowest mode of the waves that double the cell, at q = (1/2, 0, 0), is 17 cm⁻¹, moving the atoms mostly along b, with 48% of its kinetic energy on Te and 43% on Se (22% on Se2 and 21% on Se1). Under 40 cm⁻¹ the fit can be off by tens of cm⁻¹, and can hide a weak instability. A mode can be low because its atoms are heavy, so these shares needn't show which atom is held most loosely.", "At 600 K its phonons are strongly damped. Heat then also shifts their frequencies, which is left out, and can change the value by a third or more.", "A separate calculation of its harmonic spectrum, by frozen waves, found no imaginary mode at its own wavevectors."]}, "run_times": {"this_property": ["Drawing of randomly displaced supercells: 2 s on 4 vCPUs (AMD EPYC).", "r²SCAN+rVV10 single point, 246 runs: from 6 s (30 atoms, 2×2×2 k-mesh) to 35 s (30 atoms, 32 k-points) on 16 vCPUs, summing to 63 min.", "r²SCAN+rVV10 single point, 2 runs (18 atoms, 18 k-points): 18 to 23 s each on 4 vCPUs (AMD EPYC).", "r²SCAN DFPT permittivity and Born charges with their ground state (6 atoms, 144 k-points, 500-point k-mesh for the density and further k-points of its own for the field's response): 41 s on 16 vCPUs (AMD EPYC).", "phono3py and FourPhonon, phonon Boltzmann transport with three-phonon scattering and randomly sampled four-phonon processes, after a fit of force constants to given forces (6 atoms, 2,057 three-phonon q-points): 6.2 min on 16 vCPUs (AMD EPYC).", "Together these used 19 vCPU-hours."]}}